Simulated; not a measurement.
{"formula": "Y2MnCo3", "space_group": "P6_3/mmc", "property": "Bader charges", "method": {"name": "r²SCAN, with Bader's analysis of the density", "program": "our DFT code", "known_error": "In our tests on over 100 crystals, our DFT code's and VASP's mean charges of an element differed by 0.01 e in the median, and by about 0.3 e at most, in perchlorates, where our DFT code's match a calculation with all the electrons."}, "notes": ["A Bader charge is not an oxidation state: in a salt it's usually smaller, and in an alloy it also counts how the atoms share the space.", "Our own script averages the atoms' charges, and gives any maximum of the density on a bond between two like atoms of a non-metal or metalloid to those atoms.", "Electrons between the atoms, as in an electride, count as an atom's unless the density has a maximum there.", "The remaining notes are on the crystal's structure and ground state.", "r²SCAN puts the magnetic metals Cr, Fe and Co too low in energy beside many of their compounds, so one that has been made can seem unstable, most of all where that element is among its competing phases.", "r²SCAN can give a metal moments that are too large, or that the real one lacks, and can choose the wrong order."], "structure": {"cell": {"a": 5.13, "c": 8.647}, "sites": [["Y", "4f", "1/3", "2/3", 0.0665], ["Mn", "2a", 0, 0, 0], ["Co", "6h", 0.8327, 0.6654, 0.25]], "relaxed_in": "r²SCAN", "starting_structure": "a calculated one from the Alexandria database"}, "values": {"mean_charges_e": {"Y": 1.42, "Mn": -0.28, "Co": -0.86}, "mean_basin_volumes_Å3": {"Y": 15.2, "Mn": 16.2, "Co": 17.3}}, "ground_state": {"method": "r²SCAN", "program": "our DFT code", "energy_above_hull_meV_per_atom": 74, "magnetic_order": "ferromagnetic"}, "run_times": {"this_property": ["Our DFT code, r²SCAN single point with Bader charges (12 atoms, 600 k-points, spin-polarised): 66 s on 16 vCPUs (Intel Xeon)."]}}